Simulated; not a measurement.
{"material": "amorphous Fe₆₈Co₁₉Y₁₃", "nominal_atomic_percent": {"Co": 19.0, "Fe": 68.0, "Y": 13.0}, "how_its_cells_were_made": "The learned potential PET-OMat-S 1.0 cooled 4 melts of about 100 atoms (starting temperature 1700 to 1800 K) at 13 to 14 K/ps, with its pressure corrected to DFT's, to 45% of their starting temperature, and then to 300 K in a few ps. VASP, in r²SCAN at one k-point, with collinear spin from a ferromagnetic start, then relaxed each glass's atoms and volume at 0 K. So fast a quench leaves more disorder than a real glass has, and the composition may really crystallise or unmix.", "cell": "Number 3 of 4. One cell's values scatter about the glass's.", "atoms_in_the_cell": {"Co": 19, "Fe": 68, "Y": 13}, "structure": {"method": "A learned potential's quench, relaxed in r²SCAN by VASP.", "cubic_cell_side_angstrom": 11.209, "positions_angstrom": {"Co": [[10.65, 5.1, 3.63], [3.78, 9.98, 3.44], [4.88, 9.75, 10.87], [9.42, 5.11, 6.0], [10.01, 3.08, 2.05], [1.59, 0.06, 3.66], [8.69, 9.14, 7.62], [8.13, 10.63, 3.19], [6.15, 4.14, 2.36], [1.34, 1.84, 5.38], [6.02, 1.5, 9.95], [1.31, 8.96, 0.16], [5.64, 6.91, 6.3], [0.52, 2.66, 0.54], [10.78, 4.99, 8.22], [10.03, 4.04, 10.75], [5.98, 9.56, 2.59], [2.25, 9.29, 7.18], [6.61, 9.13, 6.67]], "Fe": [[0.15, 5.06, 1.44], [10.18, 2.94, 4.48], [3.9, 3.44, 2.65], [5.65, 3.0, 4.41], [6.17, 5.6, 0.09], [0.62, 7.12, 3.58], [6.33, 2.49, 7.47], [1.38, 0.32, 10.76], [10.66, 2.59, 6.78], [4.71, 3.28, 0.22], [5.19, 7.58, 3.52], [10.17, 1.13, 10.81], [1.18, 2.84, 3.11], [1.44, 9.15, 2.39], [2.99, 10.71, 1.3], [3.51, 1.4, 3.93], [4.07, 1.98, 6.35], [1.0, 4.71, 10.29], [4.6, 5.86, 8.32], [10.54, 6.5, 10.55], [10.65, 7.56, 1.56], [3.53, 5.02, 10.29], [4.18, 7.36, 10.47], [11.1, 2.64, 9.22], [8.94, 5.55, 1.33], [8.33, 4.33, 3.43], [9.14, 0.89, 1.74], [7.91, 1.98, 3.51], [8.27, 5.38, 9.92], [0.6, 4.51, 5.51], [4.25, 5.92, 1.57], [7.93, 3.22, 5.76], [7.12, 8.45, 4.47], [3.79, 8.51, 1.4], [2.71, 1.79, 1.38], [10.6, 9.31, 3.69], [2.96, 3.63, 4.93], [6.92, 5.55, 4.88], [1.79, 9.09, 4.82], [2.12, 5.19, 3.23], [8.84, 3.64, 8.25], [0.13, 10.79, 5.79], [7.21, 5.26, 7.41], [4.46, 8.96, 5.55], [8.12, 7.24, 6.32], [3.0, 11.02, 5.69], [4.16, 8.24, 7.95], [9.08, 1.02, 5.6], [5.03, 4.34, 6.41], [2.84, 9.64, 9.78], [2.94, 7.44, 3.3], [2.38, 4.21, 1.03], [6.95, 6.35, 2.48], [9.09, 6.84, 3.96], [8.44, 7.5, 0.08], [6.11, 4.21, 9.28], [8.34, 8.45, 2.25], [4.35, 2.63, 8.83], [2.38, 2.67, 10.24], [6.12, 7.96, 0.84], [4.63, 5.32, 4.02], [9.36, 6.84, 8.39], [8.93, 9.75, 5.38], [1.89, 6.74, 0.93], [10.11, 9.92, 1.37], [3.89, 0.8, 10.61], [10.4, 0.59, 3.76], [0.5, 0.47, 1.68]], "Y": [[7.72, 2.97, 0.27], [10.94, 7.69, 6.25], [2.87, 6.52, 5.87], [1.72, 7.08, 9.04], [8.58, 0.75, 8.25], [6.71, 7.73, 9.09], [6.18, 0.2, 5.13], [10.57, 9.46, 9.62], [2.18, 3.91, 7.71], [5.55, 1.03, 1.9], [1.66, 0.7, 8.06], [7.57, 10.41, 11.16], [5.04, 10.92, 8.15]]}}, "density": {"method": "The volume that VASP's r²SCAN gave after the learned potential's quench.", "known_error": "Against 31 measured amorphous metals it was 3% high on average, and its root-mean-square error in a change was 9%.", "g_per_cm3": 7.16}}